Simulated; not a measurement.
{"formula": "Ba4GaON3", "space_group": "Pbca", "property": "spin–orbit splittings at the band edges", "method": {"name": "r²SCAN with spin–orbit coupling", "program": "dft", "known_error": "In our tests on 11 semiconductors with no atom heavier than tellurium, r²SCAN's split-off energies were typically 5% under the measured ones (in Carrier and Wei, arXiv:cond-mat/0403409), while its gaps are usually too narrow, and its spin splittings have had only one test against measurement (Sakano et al., arXiv:1205.3005)."}, "notes": ["The bands, and so the gap, were made self-consistent with spin–orbit coupling, with no atom moved.", "The crystal has an inversion, which with time reversal keeps every level twofold, so no band's spins are split.", "The remaining notes are on the crystal's structure and ground state.", "The gap in r²SCAN is typically 20 to 30% too narrow, by our tests."], "structure": {"cell": {"a": 7.876, "b": 24.719, "c": 7.865}, "sites": [["Ba", "8c", 0.0172, 0.0609, 0.1464], ["Ba", "8c", 0.0515, 0.7347, 0.7364], ["Ba", "8c", 0.1408, 0.5625, 0.8359], ["Ba", "8c", 0.1906, 0.149, 0.4661], ["Ga", "8c", 0.2025, 0.1712, 0.0154], ["O", "8c", 0.2613, 0.0266, 0.5219], ["N", "8c", 0.0714, 0.1275, 0.8609], ["N", "8c", 0.1415, 0.6316, 0.1508], ["N", "8c", 0.1874, 0.2471, 0.0094]], "relaxed_in": "r²SCAN", "starting_structure": "a measured one from the Crystallography Open Database"}, "values": {"r²SCAN_gap_without_the_coupling_eV": 1.55, "r²SCAN_gap_with_the_coupling_eV": 1.51, "valence_top_at": "Γ", "conduction_bottom_at": "Γ", "valence_spin_splitting_meV": 0, "valence_spin_splitting_coefficient_α_eV_Å": 0, "conduction_spin_splitting_meV": 0, "conduction_spin_splitting_coefficient_α_eV_Å": 0}, "ground_state": {"method": "r²SCAN", "program": "dft", "energy_above_hull_meV_per_atom": 50, "magnetic_order": "none"}, "notes_on_the_results": {"notes": ["Without the coupling, neither edge is a threefold level that lies clear of the other bands, so no split-off energy is given."]}, "run_times": {"this_property": ["r²SCAN+SOC single point with band energies (72 atoms, 9 k-points, with a search for the band edges over many further k-points): 3.1 min on 16 vCPUs (AMD EPYC)."]}}